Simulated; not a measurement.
{"formula": "BaPdS2", "space_group": "Cmcm", "property": "point defect", "of": {"defect": "Pd on Ba's site"}, "method": {"name": "r²SCAN+rVV10 supercell at one k-point, searched from several starting structures in PBEsol, corrected for its size, and set against HSE06's band edges", "program": "VASP 6.6.1, with our DFT code for the band edges and the permittivity, and pydefect 0.10.1 for the correction", "known_error": "This sort of defect wasn't checked systematically, but donors' levels deeper than 0.1 eV were 0.4 eV from measured ones on average, and anion vacancies' 0.6 eV; formation energies were 0.5 eV off for Schottky and Frenkel pairs, nearly all in halides, and a like calculation of neutral oxygen vacancies was 0.8 eV off."}, "caution": "Some of these results are doubtful; see the notes after them.", "structure": {"cell": {"a": 6.782, "b": 10.663, "c": 5.6}, "sites": [["Ba", "4c", 0, 0.3496, 0.25], ["Pd", "4a", 0, 0, 0], ["S", "8g", 0.2374, 0.0965, 0.25]], "relaxed_in": "r²SCAN+rVV10", "starting_structure": "a calculated one from the Materials Project"}, "values": {"host_band_gap_eV": 1.19, "stable_charges": [0, -2], "transition_levels": [{"charges": "0/-2", "above_valence_band_eV": 1.19, "below_conduction_band_eV": 0.01}], "formation_energy_with_fermi_level_at_valence_band_top_eV": {"0": 1.52, "-1": 2.86, "-2": 3.9}, "formation_energy_with_fermi_level_in_mid_gap_eV": 1.52, "growth_for_these_energies": {"favours_the_defect": "most", "chemical_potentials_from_elements_at_0_K_eV": {"Pd": -0.09, "Ba": -4.05}, "in_equilibrium_with": ["the phases into which the crystal would decompose, in its place", "solid BaS from the Materials Project", "solid PdS from the Materials Project"]}, "capture_of_a_carrier": {"charge_before": -2, "captures": "hole", "zero_phonon_line_eV": 1.04, "relaxation_energy_eV": 0.21, "mean_phonon_energy_meV": 21, "huang_rhys_factor": 9.7, "classical_barrier_to_nonradiative_capture_eV": 0.83, "emission_peak_if_radiative_eV": 0.83, "emission_width_at_300_K_eV": 0.25}}, "ground_state": {"method": "r²SCAN+rVV10", "program": "our DFT code", "energy_above_hull_meV_per_atom": 15, "magnetic_order": "none"}, "notes_on_the_results": {"notes": ["Charges from +2 to −2 were calculated, in a supercell of 48 atoms whose images lie 10.7 Å apart. There, at one mean-value k-point, away from Γ, VASP relaxed 16 defect structures with PBEsol, and then, with r²SCAN+rVV10, the best at each charge that the defect held. A relaxation stops, often at its first step in the second functional, once it is predicted to gain under 4 meV more in the first or 8 meV in the second, and that gain is counted. One that runs out of steps may have up to 50 meV left. The size correction (after Kumagai and Oba) uses a static permittivity of 10 to 27 by axis, from our DFT code's perturbation theory with r²SCAN. That functional gives this crystal a direct gap of only 0.32 eV, so the permittivity is a rough one, from a coarse k-mesh that avoids the points of high symmetry.", "Aligned by the mean electrostatic potential, HSE06's valence-band top lies 0.67 eV below r²SCAN+rVV10's, and its conduction-band bottom 0.24 eV above r²SCAN+rVV10's, whose gap is 0.28 eV with the supercell's settings. Unless it is said below, a deep level stays put while those edges move, so its depth changes by that edge's shift.", "The level (0/−2) takes more than one electron at once (negative U), and there the charge −1 lies 0.15 eV higher.", "At a charge of 0, it has 7 S at 2.40 to 3.57 Å, where Ba had 8 S at 3.14 to 3.37 Å (of which 1 S is now 3.57 Å away), and 4 S atoms have moved 0.8 Å towards the defect's site. At a charge of −2, it has 4 S at 2.35 to 3.44 Å and 1 Pd at 2.85 Å, where Ba had 8 S at 3.14 to 3.37 Å (of which 4 S are now 4.00 to 4.70 Å away), and lies 1.5 Å off the site.", "These energies put the crystal 15 meV per atom above its competing phases of other formulas, which is within the functional's error, so it is taken as level with them, which narrows the chemical potentials' range or fixes them.", "At a charge of −2 the defect can capture a hole from the valence-band top, which frees 1.04 eV. The atoms then move, by 2.2 amu^½ Å in mass-weighted distance, and give 0.21 eV to phonons, so the emission peaks at 0.83 eV. Of that relaxation, 0.11 eV is the correction for the cell's size, mostly for the ions' polarisation beyond it. The motion and its forces are only those within the cell. By the forces that set off that motion, the phonons' mean energy is 21 meV, and so the Huang–Rhys factor is 9.7. That makes the band 0.16 eV wide at half its height in the cold, and 0.25 eV at 300 K. The two states' parabolas cross 0.83 eV up, which is the classical barrier to capture without light. Any error in HSE06's gap passes into these energies. This capture is at the level (−1/−2), 1.04 eV above the valence-band top and 0.15 eV below the conduction-band bottom. That isn't among the levels above, since the state at a charge of −1 misses being stable by 0.15 eV where it comes nearest. In that state, with one unpaired electron and 43% of the atoms' spin on one Pd, it has 4 S at 2.38 to 3.36 Å and 1 Pd at 2.88 Å, where Ba had 8 S at 3.14 to 3.37 Å (of which 4 S are now 3.93 to 4.59 Å away), and lies 1.4 Å off the site. Stiff modes rule the phonons' mean energy, so the Huang–Rhys factor is a lower bound. This isn't the light of a transition within Pd's own d or f shells, which wasn't calculated. In our tests in GaN, this method's emission peaks were 0.15 to 0.9 eV too low.", "Where Pd has a partly filled d or f shell, its levels are less sure, since r²SCAN misplaces such a shell. That near the conduction-band bottom, and at so high a charge, (0/−2) may not lie in the gap at all, given the error of the correction for the cell's size.", "The level (0/−2) lies inside r²SCAN's own conduction band, and would leave the gap if it moved with that edge to HSE06's. Each charge's spin was chosen at a k-point that splits degenerate levels, and in PBEsol unless another came close there, so a higher one may be the true one. An electron that might trap itself beside it wasn't sought. Only the nearest neighbours are listed, so longer bonds may be left out.", "The remaining notes are on the crystal's structure and ground state.", "In r²SCAN+rVV10, a gap as narrow as this crystal's is often half the real one, or less."]}, "run_times": {"this_property": ["Our DFT code, r²SCAN single point, 2 runs (8 atoms): 9 s (48 k-points) and 11 s (192 k-points) on 4 vCPUs (AMD EPYC).", "Our DFT code, r²SCAN single point with band energies, 3 runs (8 atoms): from 6 s (105 k-points, bands at 4 k-points) to 20 s (120 k-points, bands at 108 k-points) on 4 vCPUs (AMD EPYC), summing to 37 s.", "Our DFT code, HSE06 single point with band energies (8 atoms, 105 k-points, bands at 1 k-point): 78 s on 16 vCPUs (AMD EPYC).", "Our DFT code, r²SCAN DFPT permittivity and Born charges with their ground state (8 atoms, 48 k-points): 3.3 min on 4 vCPUs (AMD EPYC).", "Our DFT code, r²SCAN DFPT Γ-point phonons with their ground state (8 atoms, 48 k-points): 5.0 min on 16 vCPUs (AMD EPYC).", "pydefect, finite-size charge corrections, 17 runs: 2 to 3 s each on 4 vCPUs (Intel Xeon), summing to 37 s.", "Its runs, timed or not, include those on the perfect crystal, and any on an element, but not those behind its hull of competing phases."]}}